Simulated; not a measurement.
{"material": "amorphous SiO₂/largely crystalline HfO₂ with an oxide layer of 50% Mo and 50% Pr", "family": "dipole layers between amorphous silica and largely crystalline hafnia", "design": {"dopant": "Pr", "codopant": "Mo", "share": 50}, "added_cations_1e14_per_cm2": {"Mo": 3.63, "Pr": 3.63}, "method": "Learned potentials made this structure. NEP89 quenched the two films, and PET-MAD relaxed them, and then, with every mass set to 25 u, melted the middle of the stack at 5000 K, held it at 3200 K for 4.5 ps, cooled it to 1400 K in 9 ps and then to 100 K, and relaxed it. r²SCAN in our DFT code at 500 eV (PAW, Γ point, dipole correction) then relaxed it for up to 12 steps, towards 0.12 eV/Å. Atoms tagged 0 stayed where the potentials put them, and those tagged 2 moved as one body. The undoped stacks' and crystalline oxides' values were calculated beforehand in our DFT code, with the same PAW files. A threshold shift is the vacuum step of a blank, which is the same stack with a layer of HfO₂, less this stack's. The learned potential is poor for open 4f shells, so it melted La in place of Pr, and only the DFT relaxation tells the two apart. There Pr is trivalent, with its 4f electrons held in the core, so their levels are left out of the gap.", "check_against_measurements": "This method missed its check: for six elements, differences between mean shifts were 0.32 V off, where 0.25 was allowed and predicting no change gives 0.44. That supports a large change's direction, and not its size. The other quantities are unchecked. No measured shift was compared for Mo. No measured shift was compared for Pr.", "limits": "There is no silicon channel, gate metal or fixed charge, and the layer was put at the interface by hand. The potentials have no explicit long-range electrostatics. PET-MAD's energies favour large dipoles more than r²SCAN's do, so it probably exaggerates differences between layers. The slab's free faces can set its gap. The melt's height is fixed by an assumed volume for each oxide, which the added thickness mostly repeats.", "note": "This is one small glass. Its step scatters from glass to glass by 0.6 to 1.2 V, depending on the layer, so only the mean of many is a prediction. A state's shares are as our DFT code divides it among the atoms, and another division would give other shares.", "caution": "Some of these results are doubtful; see the notes after them.", "zero_of_the_shifts": "The blank only adds HfO₂ to HfO₂, which should shift nothing, yet its vacuum step lies 0.26 ± 0.05 V from that of the stack with no layer, for an unknown cause. So the zero of these shifts is unsure by about that much, and those from the blank were mostly more negative than the measured ones.", "threshold_shift_of_all_cells_V": {"mean": -0.447, "standard_error": 0.077, "cells": 127, "mean_from_the_stack_with_no_layer": -0.185}, "r2SCAN": {"vacuum_step_hafnia_less_silica_eV": -2.165, "slab_gap_eV": 2.816, "highest_filled_state_shares": {"O": 0.94, "Si": 0.03, "Hf": 0.0, "Mo": 0.0, "Pr": 0.02}, "lowest_empty_state_shares": {"O": 0.4, "Si": 0.0, "Hf": 0.02, "Mo": 0.55, "Pr": 0.02}, "threshold_shift_V": 0.606, "largest_force_left_eV_per_angstrom": 0.114, "dopants": {"Mo": {"effective_coordination_number": 3.84, "oxygen_bond_angstrom": 1.782, "share_of_its_oxygens_on_Si": 0.06, "share_of_its_oxygens_on_Hf": 0.31}, "Pr": {"effective_coordination_number": 5.12, "oxygen_bond_angstrom": 2.404, "share_of_its_oxygens_on_Si": 0.5, "share_of_its_oxygens_on_Hf": 0.17}}, "Si_O_Si_bridges": 44, "oxygens_on_one_Si": 8, "O_O_bonds": 0}, "structure_from_the_learned_potentials": {"cell_angstrom": [10.5, 10.5, 30.0], "elements": "O O Si O O O O Si Si O O Si O O O Si O O Si Si Si O O Si O O O Si O O Si Si O O O O O Si Si O O O Si Si O O Si O O Si O O O O O O O O O Si O Si Si O O O O Si Si O O Si O Hf O Hf O Hf Hf O O Hf Hf O O O O Hf O O O O O O O Hf O Hf O Hf O Hf O O Hf O O Hf O O O Hf O Hf O O O O O Hf O O O Hf O O O O Hf Hf O Hf Hf Hf O O O Hf O O O O O Hf O O O Mo Pr O O Pr Pr O O O O O O Mo O O Mo O Pr O O O O Mo", "tags": "01110100010100111001001000001100110001001010111011101010000110101111011111221112112122221122211211111212211122222222111112111212122112122221122211111111111111111111111111", "positions_angstrom": [[2.293, 9.936, 7.168], [7.981, 0.597, 9.714], [4.081, 7.004, 11.301], [3.042, 5.888, 10.603], [10.026, 10.475, 7.373], [9.488, 6.316, 12.172], [7.614, 9.796, 6.064], [3.198, 8.731, 6.573], [0.568, 2.601, 8.641], [2.908, 2.976, 13.256], [9.346, 1.275, 5.276], [4.812, 9.965, 11.854], [1.461, 1.271, 8.649], [9.196, 4.045, 5.408], [5.564, 2.992, 12.353], [6.629, 5.987, 9.748], [8.228, 6.656, 14.605], [6.15, 9.936, 8.22], [1.002, 10.329, 8.067], [6.946, 3.688, 11.806], [3.392, 6.002, 7.45], [3.493, 7.612, 7.726], [7.566, 4.709, 12.901], [0.441, 7.893, 5.773], [5.853, 1.203, 6.258], [0.282, 7.858, 7.415], [1.754, 5.787, 7.516], [6.083, 5.442, 6.715], [8.06, 6.692, 9.959], [5.554, 0.164, 10.607], [0.398, 6.431, 8.225], [9.341, 2.633, 6.197], [6.691, 4.48, 10.384], [3.62, 3.217, 10.703], [2.081, 8.043, 5.501], [0.166, 2.857, 7.099], [4.703, 9.292, 6.092], [2.98, 4.402, 9.794], [6.062, 10.117, 6.603], [10.09, 9.16, 5.192], [5.053, 7.309, 15.383], [6.029, 2.026, 8.719], [3.795, 7.359, 14.306], [9.2, 10.286, 5.968], [0.848, 9.522, 9.471], [1.518, 3.808, 9.311], [0.187, 9.708, 10.95], [9.614, 5.577, 7.629], [10.036, 0.692, 11.251], [3.998, 2.53, 12.15], [9.727, 2.601, 9.532], [6.267, 6.156, 8.158], [4.068, 6.61, 12.889], [4.55, 5.86, 6.248], [3.86, 0.82, 12.278], [10.116, 6.56, 5.261], [7.469, 5.895, 5.942], [5.995, 3.833, 6.719], [8.076, 2.392, 7.176], [6.417, 0.558, 9.346], [3.944, 8.657, 11.296], [9.087, 5.544, 6.053], [8.926, 1.617, 10.53], [3.85, 4.76, 8.419], [9.475, 8.629, 10.986], [1.216, 9.501, 12.142], [5.514, 6.774, 10.604], [9.417, 7.043, 10.75], [6.465, 2.39, 7.201], [8.032, 2.5, 11.542], [0.195, 6.583, 9.804], [8.836, 5.595, 13.482], [8.098, 4.616, 19.037], [8.14, 0.685, 20.67], [4.681, 0.473, 22.799], [8.173, 1.735, 24.378], [3.02, 1.85, 20.859], [1.121, 5.928, 20.671], [2.831, 3.332, 19.486], [6.419, 2.886, 24.806], [6.522, 4.571, 21.14], [6.571, 8.546, 19.126], [9.919, 4.32, 23.275], [8.085, 2.088, 19.154], [4.681, 5.722, 22.793], [9.926, 0.444, 24.752], [1.17, 0.478, 22.794], [4.675, 6.982, 24.375], [9.94, 1.815, 20.827], [1.243, 2.055, 19.074], [9.929, 8.135, 24.804], [8.177, 8.451, 22.991], [4.678, 8.449, 22.986], [4.692, 9.596, 19.115], [3.112, 4.939, 17.29], [4.674, 1.735, 24.378], [6.417, 9.833, 21.092], [4.668, 5.9, 20.665], [4.497, 1.855, 18.702], [6.489, 3.325, 19.539], [6.258, 1.849, 20.843], [1.171, 1.735, 24.376], [2.798, 0.155, 16.724], [1.17, 3.202, 22.985], [1.172, 6.986, 24.371], [2.958, 9.8, 21.094], [1.211, 9.769, 19.231], [9.949, 3.178, 19.32], [6.43, 0.444, 24.749], [4.673, 3.196, 22.983], [2.923, 5.693, 24.737], [9.926, 9.572, 23.278], [8.169, 5.728, 22.794], [2.922, 4.316, 23.272], [8.171, 3.201, 22.987], [1.165, 5.726, 22.791], [8.682, 0.288, 15.856], [8.365, 7.226, 19.068], [4.481, 6.98, 18.647], [9.953, 8.548, 19.525], [9.848, 4.555, 21.047], [2.923, 8.133, 24.803], [2.868, 4.574, 21.13], [4.665, 0.522, 20.654], [4.7, 4.332, 19.367], [6.424, 5.693, 24.751], [9.922, 7.107, 21.018], [6.423, 8.134, 24.808], [2.854, 8.49, 19.324], [6.429, 9.568, 23.28], [8.181, 0.477, 22.796], [1.211, 0.704, 20.653], [8.222, 5.936, 20.663], [6.422, 4.32, 23.277], [9.921, 9.85, 21.134], [9.921, 2.886, 24.804], [2.923, 0.443, 24.745], [8.175, 6.982, 24.379], [2.922, 2.884, 24.803], [10.03, 8.482, 17.368], [8.194, 9.783, 19.206], [1.176, 8.452, 22.981], [9.92, 5.694, 24.747], [2.926, 9.568, 23.278], [9.786, 2.902, 17.246], [6.824, 8.118, 17.198], [0.312, 6.043, 16.467], [4.152, 1.198, 16.926], [6.771, 9.17, 15.05], [1.133, 4.516, 19.222], [10.054, 4.736, 14.122], [1.607, 4.149, 14.784], [8.179, 6.161, 16.862], [0.351, 1.909, 14.796], [3.363, 8.876, 14.188], [5.744, 5.302, 16.928], [8.05, 2.837, 15.046], [2.899, 6.284, 15.209], [3.674, 2.607, 16.048], [9.3, 1.939, 15.756], [6.339, 7.062, 20.56], [2.998, 7.08, 20.781], [4.246, 6.21, 16.922], [5.839, 9.589, 13.037], [1.931, 0.062, 13.876], [0.816, 8.478, 15.046], [1.089, 7.27, 19.13], [5.578, 0.454, 16.205], [2.66, 7.945, 17.232], [0.926, 7.696, 16.573]]}, "structure_after_r2SCAN": {"cell_angstrom": [10.5, 10.5, 30.0], "elements": "O O Si O O O O Si Si O O Si O O O Si O O Si Si Si O O Si O O O Si O O Si Si O O O O O Si Si O O O Si Si O O Si O O Si O O O O O O O O O Si O Si Si O O O O Si Si O O Si O Hf O Hf O Hf Hf O O Hf Hf O O O O Hf O O O O O O O Hf O Hf O Hf O Hf O O Hf O O Hf O O O Hf O Hf O O O O O Hf O O O Hf O O O O Hf Hf O Hf Hf Hf O O O Hf O O O O O Hf O O O Mo Pr O O Pr Pr O O O O O O Mo O O Mo O Pr O O O O Mo", "tags": "01110100010100111001001000001100110001001010111011101010000110101111011111221112112122221122211211111212211122222222111112111212122112122221122211111111111111111111111111", "positions_angstrom": [[2.293, 9.936, 7.168], [8.02, 0.575, 9.62], [4.033, 6.983, 11.182], [2.973, 5.884, 10.513], [10.026, 10.475, 7.373], [9.49, 6.213, 12.13], [7.614, 9.796, 6.064], [3.198, 8.731, 6.573], [0.568, 2.601, 8.641], [2.817, 2.758, 13.193], [9.346, 1.275, 5.276], [4.816, 9.861, 11.76], [1.461, 1.271, 8.649], [9.196, 4.045, 5.408], [5.487, 2.906, 12.285], [6.61, 5.947, 9.729], [8.136, 6.478, 14.469], [6.15, 9.936, 8.22], [1.002, 10.329, 8.067], [6.844, 3.601, 11.693], [3.392, 6.002, 7.45], [3.493, 7.612, 7.726], [7.422, 4.66, 12.767], [0.441, 7.893, 5.773], [5.853, 1.203, 6.258], [0.282, 7.858, 7.415], [1.754, 5.787, 7.516], [6.083, 5.442, 6.715], [8.039, 6.638, 9.985], [5.641, 0.131, 10.616], [0.398, 6.431, 8.225], [9.341, 2.633, 6.197], [6.609, 4.411, 10.287], [3.547, 3.185, 10.674], [2.081, 8.043, 5.501], [0.166, 2.857, 7.099], [4.703, 9.292, 6.092], [2.948, 4.388, 9.757], [6.062, 10.117, 6.603], [10.09, 9.16, 5.192], [4.867, 6.959, 15.234], [6.029, 2.026, 8.719], [3.617, 7.155, 14.163], [9.2, 10.286, 5.968], [0.812, 9.524, 9.471], [1.49, 3.82, 9.282], [0.16, 9.686, 10.956], [9.614, 5.577, 7.629], [9.982, 0.656, 11.265], [3.937, 2.43, 12.076], [9.744, 2.598, 9.556], [6.267, 6.156, 8.158], [4.032, 6.535, 12.737], [4.55, 5.86, 6.248], [3.855, 0.717, 12.18], [10.116, 6.56, 5.261], [7.469, 5.895, 5.942], [5.995, 3.833, 6.719], [8.076, 2.392, 7.176], [6.443, 0.556, 9.326], [3.886, 8.628, 11.148], [9.087, 5.544, 6.053], [8.916, 1.586, 10.494], [3.85, 4.76, 8.419], [9.458, 8.582, 11.025], [1.201, 9.49, 12.13], [5.49, 6.742, 10.558], [9.409, 7.002, 10.736], [6.465, 2.39, 7.201], [7.953, 2.437, 11.47], [0.192, 6.576, 9.802], [8.742, 5.436, 13.338], [7.923, 3.934, 18.735], [8.027, -0.006, 20.389], [4.567, -0.245, 22.504], [8.059, 1.017, 24.083], [2.918, 1.145, 20.544], [1.019, 5.249, 20.377], [2.728, 2.643, 19.215], [6.305, 2.168, 24.512], [6.377, 3.859, 20.85], [6.462, 7.86, 18.815], [9.805, 3.603, 22.981], [7.978, 1.406, 18.891], [4.566, 5.005, 22.499], [9.812, -0.274, 24.458], [1.055, -0.24, 22.5], [4.561, 6.264, 24.08], [9.824, 1.112, 20.552], [1.11, 1.388, 18.799], [9.814, 7.418, 24.51], [8.062, 7.733, 22.697], [4.564, 7.732, 22.692], [4.592, 8.941, 18.828], [3.002, 4.356, 16.768], [4.56, 1.017, 24.083], [6.302, 9.125, 20.82], [4.563, 5.209, 20.357], [4.542, 1.221, 18.485], [6.343, 2.603, 19.249], [6.173, 1.15, 20.6], [1.056, 1.018, 24.082], [2.722, -0.335, 16.559], [1.056, 2.484, 22.691], [1.058, 6.268, 24.077], [2.86, 9.102, 20.816], [1.104, 9.1, 18.966], [9.832, 2.498, 19.061], [6.315, -0.273, 24.455], [4.558, 2.479, 22.688], [2.808, 4.975, 24.443], [9.812, 8.855, 22.984], [8.054, 5.01, 22.5], [2.807, 3.598, 22.978], [8.056, 2.483, 22.693], [1.05, 5.008, 22.497], [8.637, -0.166, 15.478], [8.286, 6.528, 18.786], [4.362, 6.33, 18.356], [9.844, 7.862, 19.258], [9.728, 3.843, 20.742], [2.809, 7.415, 24.509], [2.764, 3.857, 20.844], [4.58, -0.174, 20.38], [4.565, 3.686, 19.022], [6.309, 4.975, 24.456], [9.802, 6.391, 20.744], [6.309, 7.417, 24.514], [2.749, 7.818, 19.056], [6.314, 8.85, 22.986], [8.067, -0.24, 22.502], [1.097, 0.019, 20.365], [8.093, 5.23, 20.36], [6.307, 3.602, 22.983], [9.814, 9.151, 20.862], [9.806, 2.169, 24.51], [2.809, -0.274, 24.451], [8.06, 6.265, 24.084], [2.808, 2.167, 24.508], [9.927, 7.953, 17.13], [8.077, 9.096, 18.946], [1.061, 7.735, 22.686], [9.805, 4.976, 24.453], [2.812, 8.851, 22.984], [9.599, 2.386, 16.989], [6.796, 7.452, 16.937], [0.184, 5.481, 16.288], [4.236, 0.48, 16.728], [6.886, 8.584, 14.786], [1.052, 3.847, 18.922], [9.824, 4.453, 13.999], [1.407, 3.914, 14.663], [8.107, 5.52, 16.617], [0.312, 1.62, 14.583], [3.195, 8.664, 14.159], [5.641, 4.813, 16.522], [7.957, 2.415, 14.739], [2.715, 5.965, 14.907], [4.022, 1.827, 15.685], [9.2, 1.502, 15.441], [6.233, 6.356, 20.246], [2.896, 6.373, 20.502], [4.136, 5.691, 16.575], [5.751, 9.359, 12.954], [2.08, 0.072, 13.787], [0.641, 7.854, 14.766], [0.99, 6.609, 18.881], [5.624, -0.439, 16.174], [2.535, 7.416, 16.983], [0.802, 7.161, 16.305]]}, "notes_on_the_results": {"known_limit": "Where our DFT code holds a lanthanide's 4f shell in the core, it uses pslibrary's PAW files with an added f projector. That projector was set by agreement with VASP, so a repeat in VASP isn't wholly independent. "}, "run_times": ["melt and quench of 2 cells with the learned potential PET-MAD, 64 runs (170 atoms): 4,188 to 8,327 s each on 4 vCPUs (AMD EPYC).", "r²SCAN relaxation in our DFT code, 128 runs (170 atoms): 178 to 1,289 s each on 16 vCPUs (AMD EPYC, Intel Xeon).", "HSE06 single point in our DFT code, 4 runs (170 atoms): 519 to 1,327 s each on 16 vCPUs (AMD EPYC, Intel Xeon)."]}